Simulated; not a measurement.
{"formula": "RbBeP", "space_group": "Pnma", "property": "refractive index and optical absorption", "method": {"name": "r²SCAN+rVV10 by independent particles, moved to HSE06's gap, without excitons, local fields, phonons or spin–orbit coupling", "program": "dft", "known_error": "In our tests on 54 crystals with direct gaps over 1.2 eV, it missed the refractive index measured below the gap by 3% on average, while Abbe numbers were about a quarter too high, and absorption near the edge was often only half the measured."}, "notes": ["The onsets share the error of HSE06's gap. In our tests on 150 semiconductors to which it gave 1 to 4 eV, HSE06 missed the measured gap by 0.3 eV on average, and was up to about 1 eV too narrow in ionic ones.", "The remaining notes are on the crystal's structure and ground state.", "The gap in r²SCAN+rVV10 is typically 20 to 30% too narrow, by our tests."], "values": {"refractive_index_at_long_wavelengths": 2.32, "electronic_permittivity": 5.37, "refractive_index_at_589_nm": 2.52, "refractive_index_at_589_nm_by_polarisation": {"along a": 2.3, "along b": 2.78, "along c": 2.48}, "birefringence_at_long_wavelengths": 0.328, "birefringence_at_589_nm": 0.481, "abbe_number": 7.4, "onset_of_direct_absorption_at_1_per_μm_eV": 3.13, "onset_above_band_gap_eV": 0.36, "onset_of_direct_absorption_at_10_per_μm_eV": 3.23, "direct_absorption_at_589_nm_per_μm": 0, "efficiency_of_an_ideal_solar_cell_0.5_μm_thick_by_direct_absorption_percent": 3.5}, "structure": {"cell": {"a": 6.196, "b": 3.727, "c": 12.577}, "sites": [["Rb", "4c", 0.0936, 0.25, 0.1611], ["Be", "4c", 0.0626, 0.25, 0.4654], ["P", "4c", 0.3655, 0.25, 0.8939]], "relaxed_in": "r²SCAN+rVV10", "starting_structure": "a calculated one from the Open Quantum Materials Database"}, "ground_state": {"method": "r²SCAN+rVV10", "program": "dft", "energy_above_hull_meV_per_atom": 0, "magnetic_order": "none"}, "notes_on_the_results": {"notes": ["Every transition is moved up by 0.37 eV, which makes the least direct gap 2.84 eV, as in HSE06. The band gap in HSE06 is 2.77 eV, and without phonons nothing is absorbed between the two.", "The transition across r²SCAN+rVV10's least direct gap, at Γ, is weak: its Kane energy 2|p|²/m is 0.06 eV, as a mean over polarisations (0.00 along a, 0.18 along b and 0.00 along c). That is summed over the 2 transitions within about 0.03 eV of the lowest. The first transition at that point whose mean Kane energy is 1 eV or more lies 0.40 eV higher.", "Some polarisation reaches 1 per μm at 3.03 eV, and at 3.21 eV all of them do, a spread of 0.19 eV. By axis, it is first reached at 3.21 eV along a, 3.03 eV along b and 3.20 eV along c.", "Up to 10 eV, the mean ε₂, smoothed by 0.1 eV, has peaks of 7.1 at 3.4 eV, 7.2 at 5.5 eV and 7.1 at 7.1 eV.", "Sunlight (AM1.5G) offers 3.3 mA/cm² above the band gap of 2.77 eV, of which a film 500 nm thick on a mirror, with no reflection at its front, absorbs 1.5 by direct transitions. With only the radiative loss of a perfect absorber with that gap, a film's efficiency would be 3.5%."]}, "run_times": {"this_property": ["HSE06 single point with band energies (12 atoms, 30 k-points, bands at 9 k-points): 13 s on 16 vCPUs (AMD EPYC).", "r²SCAN+rVV10 single point with independent-particle optics (12 atoms, 64 k-points, 86 bands, k·p interpolation between the k-points): 41 s on 4 vCPUs (AMD EPYC).", "r²SCAN+rVV10 single point with independent-particle optics (12 atoms, 64 k-points, 1 k-point for the optics, 21 empty bands): 21 s on 4 vCPUs (Intel Xeon).", "Together these used 7.6 vCPU-minutes."]}}